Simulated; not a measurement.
{"formula": "V2CrRu", "space_group": "P4/mmm", "property": "Bader charges", "method": {"name": "r²SCAN, with Bader's analysis of the density", "program": "our DFT code", "known_error": "In our tests on over 100 crystals, our DFT code's and VASP's mean charges of an element differed by 0.01 e in the median, and by about 0.3 e at most, in perchlorates, where our DFT code's match a calculation with all the electrons."}, "notes": ["A Bader charge is not an oxidation state: in a salt it's usually smaller, and in an alloy it also counts how the atoms share the space.", "Our own script averages the atoms' charges, and gives any maximum of the density on a bond between two like atoms of a non-metal or metalloid to those atoms.", "Electrons between the atoms, as in an electride, count as an atom's unless the density has a maximum there.", "The remaining notes are on the crystal's structure and ground state.", "r²SCAN puts the magnetic metals Cr, Fe and Co too low in energy beside many of their compounds, so one that has been made can seem unstable, most of all where that element is among its competing phases.", "r²SCAN can give a metal moments that are too large, or that the real one lacks, and can choose the wrong order."], "structure": {"cell": {"a": 2.95, "c": 5.934}, "sites": [["V", "2g", 0, 0, 0.2414], ["Cr", "1c", 0.5, 0.5, 0], ["Ru", "1d", 0.5, 0.5, 0.5]], "relaxed_in": "r²SCAN", "starting_structure": "a calculated one from the Open Quantum Materials Database"}, "values": {"mean_charges_e": {"V": 0.79, "Cr": -0.33, "Ru": -1.24}, "mean_basin_volumes_Å3": {"V": 10.3, "Cr": 13.2, "Ru": 17.9}}, "ground_state": {"method": "r²SCAN", "program": "our DFT code", "energy_above_hull_meV_per_atom": 19, "magnetic_order": "ferrimagnetic"}, "run_times": {"this_property": ["Our DFT code, r²SCAN single point with Bader charges (4 atoms, 3,872 k-points, spin-polarised): 85 s on 4 vCPUs (AMD EPYC)."]}}